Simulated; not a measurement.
{"formula": "La3In3Al", "space_group": "C2/m", "property": "magnetic ground state among collinear orders", "method": {"name": "r²SCAN", "program": "dft", "known_error": "On metals with no moment on V to Ni or in an f shell in our tests, it told rightly whether a magnet has a net moment or is an antiferromagnet in 4 of 7, gave moments to 7 of 18 that have no magnetic order, and made weak magnets' moments several times too large. Its competing phases and elements may have used any of our builds. Put on one zero, their energies agreed within 0.13 meV per atom in nine of ten, but about one magnetic run in fifty ended in another state."}, "notes": ["The moments are spins alone, and a site's is that within a sphere whose radius is about 0.4 of its atom's shortest bond.", "A label such as La1 counts that element's sites, in the structure's order.", "The polarisation is averaged over about 0.1 eV.", "r²SCAN can give a metal moments that are too large, or that the real one lacks, and can choose the wrong order."], "caution": "Some of these results are doubtful; see the notes after them.", "structure": {"cell": {"a": 11.85, "b": 4.785, "c": 15.754, "beta": 109.55}, "sites": [["La", "4i", 0.0312, 0, 0.3829], ["La", "4i", 0.1001, 0, 0.9194], ["La", "4i", 0.2437, 0, 0.2274], ["In", "4i", 0.3597, 0, 0.46], ["In", "4i", 0.3868, 0, 0.925], ["In", "4i", 0.4655, 0, 0.7655], ["Al", "4i", 0.2596, 0, 0.6124]], "relaxed_in": "r²SCAN", "starting_structure": "a calculated one from the Alexandria database"}, "values": {"magnetic_order": "ferromagnetic", "kind_of_order_is_decided_in_this_method": true, "net_moment_μB_per_formula_unit": 1.26, "magnetisation_T": 0.07, "site_moments_μB": {"La1": 0.17, "La2": 0.1, "La3": 0.19}, "spin_polarisation_at_fermi_level_percent": 51, "list_of_orders": [{"order": "parallel spins", "energy_meV_per_magnetic_atom": 0}, {"order": "spins opposed in none of the La1–La1 pairs at 4.00 Å and all of the La3–La3 pairs at 7.55 Å", "energy_meV_per_magnetic_atom": 4.8}, {"order": "spins opposed in all of the La1–La1 pairs at 4.00 Å and none of the La3–La3 pairs at 7.55 Å (0.2 μB on only half of the La)", "energy_meV_per_magnetic_atom": 5.1}]}, "ground_state": {"method": "r²SCAN", "program": "dft", "energy_above_hull_meV_per_atom": 23}, "notes_on_the_results": {"notes": ["By their coarse meshes of k-points, the list's energies can be several meV off.", "This is the lowest state found from 25 collinear starts. The list's distances and energies, per La, are from rougher runs with fewer k-points, on the structure relaxed from parallel spins. With the full k-points, and relaxed only where that promised a gain, the best other state lies 4.5 meV per La higher. The list leaves out further states, from +12.3 up."]}}